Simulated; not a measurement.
{"formula": "BaSr3Ag4", "space_group": "Pm", "property": "plasma frequency and Fermi velocity", "method": {"name": "r²SCAN", "program": "The DFT code and BoltzTraP2 26.3.1", "known_error": "In our tests on 28 metals, its plasma frequencies missed the measured ones by 13% in the median and were mostly too high, most of all in the magnets Fe and FeSn, at 1.7 and 2.6 times the measured."}, "notes": ["BoltzTraP2 interpolated the bands from 600 irreducible k-points. The sums over the Fermi surface are at 300 K, without spin–orbit coupling. The plasma frequency is Drude's, unscreened. All electrons are taken to have one mean free path λ, which isn't calculated. Correlations that make electrons heavier are left out."], "values": {"plasma_frequency_eV": 3.15, "rms_fermi_velocity_1e5_m_per_s": 4.73, "resistivity_times_mean_free_path_1e-16_ohm_m2": 24.6, "lowest_plasma_frequency_eV": 2.6, "highest_plasma_frequency_eV": 3.49, "resistivity_times_mean_free_path_along_best_axis_1e-16_ohm_m2": 20.9, "resistivity_times_mean_free_path_along_worst_axis_1e-16_ohm_m2": 33.3}, "structure": {"cell": {"a": 6.443, "b": 4.812, "c": 8.448, "beta": 90.59}, "sites": [["Ba", "1a", 0, 0, 0], ["Sr", "1a", 0.239, 0, 0.4993], ["Sr", "1b", 0.5001, 0.5, 0.1418], ["Sr", "1b", 0.7378, 0.5, 0.6348], ["Ag", "1a", 0.4912, 0, 0.8471], ["Ag", "1a", 0.7458, 0, 0.3597], ["Ag", "1b", 0.261, 0.5, 0.7795], ["Ag", "1b", 0.9851, 0.5, 0.2946]], "relaxed_in": "r²SCAN", "starting_structure": "a calculated one from the Materials Project"}, "ground_state": {"method": "r²SCAN", "program": "dft", "energy_above_hull_meV_per_atom": 4, "magnetic_order": "none"}, "notes_on_the_results": {"notes": ["The plasma frequency is 3.49 eV along b, 3.30 at 11° from the normal to the ab plane and 2.60 at 11° from a, with a root mean square of 3.15. On their own k-mesh, these sums have 0.56 states per eV and atom at the Fermi level.", "The resistivity times λ is 20.9 × 10⁻¹⁶ Ω m² along b, 22.8 at 12° from the normal to the ab plane and 33.3 at 12° from a, with a harmonic mean of 24.6."]}, "run_times": {"this_property": ["r²SCAN single point with band energies, 5 runs (8 atoms, 168 k-points): from 15 s (bands at 84 k-points) to 27 s (bands at 320 k-points) on 16 vCPUs (AMD EPYC), summing to 1.9 min.", "BoltzTraP2, band interpolation and Boltzmann transport, 3 runs (8 atoms, 5 bands): from 3 s (226 irreducible k-points) to 5 s (84 irreducible k-points) on 4 vCPUs (Intel Xeon), summing to 12 s.", "Together these used 31 vCPU-minutes."]}}